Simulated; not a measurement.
{"formula": "NdCoO3", "space_group": "Pnma", "property": "phonon spectrum", "method": {"name": "harmonic phonons by finite displacements in r²SCAN+U", "program": "Our DFT code for the forces and phonopy 4.13 for the interpolation, with our own scripts for the force constants and sums", "known_error": "In our tests of r²SCAN on insulators without moments, the highest optical frequency at Γ, without any longitudinal shift, was typically 1.3% from the measured one (91 crystals) and the entropy at 298 K 1.2% (62), with nine in ten within about 6 and 4%, but one soft polar mode was 30% too low."}, "notes": ["The force constants are from frozen waves at 8 distinct wavevectors, on a superlattice that is at least 10 Å across.", "The LO–TO splitting is from Born charges and ε∞ found by perturbation theory in our DFT code with r²SCAN+U.", "The sums over the modes are given whether or not the crystal survives to each temperature, and leave out anharmonicity and thermal expansion.", "The sums also lack the part of the 4f electrons that are held in the core.", "An instability between the calculated wavevectors could be missed, as could a weak one to a uniform strain.", "The Debye temperature is that of a Debye spectrum with the same mean frequency, and can lie far from the usual one, which rests on the sound waves.", "The dispersion's lines are in the reciprocal axes of the conventional cell, and run from Γ up to the wave that doubles the primitive cell. A point with * is interpolated, which is least sure for the lowest branches, and can make a real mode imaginary. At ζ = 0 the longitudinal modes have their shift for that direction.", "Wavevectors q are in the reciprocal axes of the conventional cell.", "Our tests of these vibrations against measurement had no crystal with a partly filled 4f shell in the core.", "The remaining notes are on the crystal's structure and ground state.", "A real form can lie above another if it is made at high pressure or temperature. DFT can also misrank two forms, as r²SCAN puts rutile above anatase, and hcp Co above bcc.", "Nd is calculated as trivalent, with its 4f electrons held in the core, so their moment and levels are left out. Its PAW file is pslibrary's, regenerated with an added f projector that was set by agreement with VASP.", "In a compound of low-spin Fe, Co or Ni without moments, the gap in r²SCAN+U can be too wide as well as too narrow."], "caution": "The crystal's structure or ground state is in some doubt; see the notes after the results.", "values": {"has_imaginary_modes": false, "highest_frequency_cm-1": 706, "optical_frequencies_at_gamma_cm-1": [86, 98, 109, 139, 143, 156, 157, 157, 175, 188, 190, 191, 197, 205, 214, 215, 227, 264, 273, 279, 289, 290, 311, 322, 333, 334, 339, 340, 351, 356, 364, 365, 394, 396, 404, 441, 457, 471, 476, 477, 484, 486, 489, 523, 540, 542, 543, 545, 550, 555, 563, 599, 600, 602, 663, 690, 704], "frequencies_at_zone_boundary_cm-1": {"q = (0, 1/2, 0)": [68, 68, 74, 74, 127, 127, 130, 130, 152, 152, 154, 154, 179, 179, 197, 197, 222, 222, 244, 244, 245, 245, 285, 285, 306, 306, 325, 325, 339, 339, 356, 356, 358, 358, 395, 395, 396, 396, 452, 452, 469, 469, 486, 486, 504, 504, 524, 524, 542, 542, 556, 556, 589, 589, 601, 601, 668, 668, 699, 699], "q = (1/2, 0, 1/2)": [80, 80, 92, 92, 110, 110, 130, 130, 132, 132, 154, 154, 207, 207, 214, 214, 243, 243, 269, 269, 279, 279, 289, 289, 297, 297, 309, 309, 333, 333, 351, 351, 370, 370, 405, 405, 409, 409, 412, 412, 476, 476, 479, 479, 529, 529, 539, 539, 544, 544, 549, 549, 558, 558, 600, 600, 665, 665, 688, 688], "q = (0, 0, 1/2)": [86, 86, 94, 94, 105, 105, 128, 128, 144, 144, 147, 147, 208, 208, 229, 229, 235, 235, 244, 244, 253, 253, 271, 271, 292, 292, 322, 322, 328, 328, 338, 338, 367, 367, 390, 390, 415, 415, 442, 442, 463, 463, 471, 471, 530, 530, 545, 545, 547, 547, 583, 583, 586, 586, 594, 594, 683, 683, 694, 694], "q = (1/2, 1/2, 1/2)": [89, 89, 89, 89, 111, 111, 111, 111, 144, 144, 144, 144, 231, 231, 231, 231, 255, 255, 255, 255, 271, 271, 271, 271, 306, 306, 306, 306, 341, 341, 341, 341, 379, 379, 379, 379, 422, 422, 422, 422, 475, 475, 475, 475, 533, 533, 533, 533, 550, 550, 550, 550, 592, 592, 592, 592, 680, 680, 680, 680], "q = (0, 1/2, 1/2)": [91, 91, 104, 104, 113, 113, 127, 127, 137, 137, 140, 140, 223, 223, 225, 225, 242, 242, 249, 249, 260, 260, 281, 281, 285, 285, 287, 287, 338, 338, 343, 343, 374, 374, 374, 374, 429, 429, 433, 433, 464, 464, 469, 469, 532, 532, 539, 539, 583, 583, 585, 585, 588, 588, 588, 588, 690, 690, 692, 692], "q = (1/2, 0, 0)": [91, 91, 94, 94, 113, 113, 122, 122, 142, 142, 148, 148, 205, 205, 236, 236, 239, 239, 247, 247, 255, 255, 300, 300, 308, 308, 316, 316, 346, 346, 355, 355, 356, 356, 374, 374, 424, 424, 468, 468, 469, 469, 473, 473, 488, 488, 529, 529, 545, 545, 586, 586, 591, 591, 594, 594, 679, 679, 690, 690], "q = (1/2, 1/2, 0)": [96, 96, 96, 96, 114, 114, 114, 114, 142, 142, 142, 142, 230, 230, 230, 230, 244, 244, 244, 244, 281, 281, 281, 281, 306, 306, 306, 306, 338, 338, 338, 338, 386, 386, 386, 386, 427, 427, 427, 427, 476, 476, 476, 476, 512, 512, 512, 512, 584, 584, 584, 584, 589, 589, 589, 589, 688, 688, 688, 688]}, "dispersion_cm-1": {"(ζ, 0, 0)": {"ζ = 0": [0, 0, 0, 86, 98, 109, 139, 147, 156, 157, 157, 175, 190, 191, 197, 205, 213, 214, 215, 227, 264, 273, 279, 290, 295, 311, 322, 333, 334, 340, 340, 351, 356, 364, 394, 396, 404, 421, 441, 457, 471, 476, 477, 484, 486, 492, 523, 540, 542, 544, 550, 555, 563, 599, 600, 602, 663, 668, 690, 704], "ζ = 1/4*": [53, 59, 70, 100, 104, 115, 124, 137, 146, 150, 153, 163, 189, 207, 208, 216, 219, 232, 236, 244, 255, 257, 285, 309, 312, 316, 319, 330, 330, 335, 349, 352, 353, 359, 379, 392, 409, 444, 446, 452, 470, 472, 480, 481, 484, 491, 524, 538, 545, 546, 562, 565, 571, 600, 602, 602, 669, 671, 687, 704], "ζ = 1/2": [91, 91, 94, 94, 113, 113, 122, 122, 142, 142, 148, 148, 205, 205, 236, 236, 239, 239, 247, 247, 255, 255, 300, 300, 308, 308, 316, 316, 346, 346, 355, 355, 356, 356, 374, 374, 424, 424, 468, 468, 469, 469, 473, 473, 488, 488, 529, 529, 545, 545, 586, 586, 591, 591, 594, 594, 679, 679, 690, 690]}, "(0, ζ, 0)": {"ζ = 0": [0, 0, 0, 86, 98, 109, 139, 143, 156, 157, 157, 175, 188, 191, 197, 205, 213, 214, 218, 227, 264, 273, 279, 289, 290, 311, 322, 334, 339, 340, 351, 353, 364, 365, 379, 394, 396, 404, 441, 457, 471, 477, 484, 486, 489, 494, 523, 542, 542, 543, 545, 555, 563, 599, 600, 602, 663, 668, 690, 704], "ζ = 1/4*": [39, 40, 72, 86, 95, 111, 138, 142, 152, 154, 156, 168, 179, 193, 198, 202, 209, 221, 222, 232, 267, 275, 278, 279, 288, 316, 316, 339, 339, 341, 349, 354, 362, 362, 385, 393, 397, 403, 444, 461, 463, 478, 485, 488, 488, 504, 518, 539, 542, 544, 551, 561, 564, 600, 600, 602, 665, 669, 692, 704], "ζ = 1/2": [68, 68, 74, 74, 127, 127, 130, 130, 152, 152, 154, 154, 179, 179, 197, 197, 222, 222, 244, 244, 245, 245, 285, 285, 306, 306, 325, 325, 339, 339, 356, 356, 358, 358, 395, 395, 396, 396, 452, 452, 469, 469, 486, 486, 504, 504, 524, 524, 542, 542, 556, 556, 589, 589, 601, 601, 668, 668, 699, 699]}, "(0, 0, ζ)": {"ζ = 0": [0, 0, 0, 86, 98, 109, 139, 143, 156, 157, 157, 175, 188, 190, 197, 205, 214, 215, 215, 227, 264, 273, 279, 289, 295, 311, 333, 334, 339, 339, 340, 356, 364, 365, 372, 395, 396, 404, 441, 457, 471, 476, 478, 486, 489, 523, 524, 540, 542, 543, 545, 550, 555, 599, 600, 602, 663, 674, 690, 704], "ζ = 1/4*": [54, 57, 89, 94, 96, 103, 133, 136, 148, 151, 154, 158, 193, 202, 204, 211, 219, 228, 228, 242, 257, 259, 279, 285, 299, 315, 316, 322, 335, 335, 346, 356, 360, 362, 380, 389, 399, 417, 436, 457, 462, 470, 472, 481, 508, 535, 537, 540, 545, 546, 555, 559, 570, 598, 600, 601, 671, 677, 688, 706], "ζ = 1/2": [86, 86, 94, 94, 105, 105, 128, 128, 144, 144, 147, 147, 208, 208, 229, 229, 235, 235, 244, 244, 253, 253, 271, 271, 292, 292, 322, 322, 328, 328, 338, 338, 367, 367, 390, 390, 415, 415, 442, 442, 463, 463, 471, 471, 530, 530, 545, 545, 547, 547, 583, 583, 586, 586, 594, 594, 683, 683, 694, 694]}}, "density_of_states": {"bin_width_cm-1": 40, "percent_of_modes": [0, 2, 9, 9, 1, 8, 8, 8, 8, 6, 5, 8, 3, 9, 8, 1, 3, 4]}, "mean_frequency_cm-1": 358, "mean_frequency_by_element_cm-1": {"Nd": 142, "Co": 322, "O": 441}, "debye_temperature_of_the_mean_frequency_K": 686, "widest_gap_cm-1": 59, "branch_groups": [{"branches": 56, "range_cm-1": [0, 604], "kinetic_energy_percent": {"O": 58, "Nd": 21, "Co": 21}}, {"branches": 4, "range_cm-1": [663, 706], "kinetic_energy_percent": {"O": 94}}], "zero_point_energy_meV_per_atom": 66.5, "vibrational_free_energy_meV_per_atom": {"50 K": 66, "100 K": 65, "200 K": 57, "298 K": 41, "600 K": -42, "1000 K": -209}, "vibrational_entropy_J_per_K_mol_atoms": {"50 K": 1.0, "100 K": 4.2, "200 K": 11.8, "298 K": 18.6, "600 K": 33.6, "1000 K": 45.8}, "isochoric_heat_capacity_J_per_K_mol_atoms": {"50 K": 2.5, "100 K": 7.2, "200 K": 15.0, "298 K": 19.1, "600 K": 23.2, "1000 K": 24.3}, "isochoric_specific_heat_at_298_K_J_per_g_K": 0.38, "mean_on_site_force_constant_N_per_m": {"Nd": 219, "Co": 410, "O": 205}, "rms_displacement_along_one_axis_at_298_K_Å": {"Nd": 0.064, "Co": 0.05, "O": 0.073}, "rms_displacement_along_one_axis_at_0_K_Å": {"Nd": 0.031, "Co": 0.033, "O": 0.054}, "rms_displacement_by_axis_at_298_K_Å": {"Nd": {"a": 0.067, "b": 0.061, "c": 0.064}, "Co": {"a": 0.05, "b": 0.05, "c": 0.05}, "O": {"a": 0.077, "b": 0.072, "c": 0.071}}}, "structure": {"cell": {"a": 5.334, "b": 7.549, "c": 5.354}, "sites": [["Nd", "4c", 0.0349, 0.25, 0.4929], ["Co", "4a", 0, 0, 0], ["O", "4c", 0.4924, 0.25, 0.5703], ["O", "8d", 0.2185, 0.5379, 0.7187]], "relaxed_in": "r²SCAN+U (U = 2.3 eV on Co)", "starting_structure": "a calculated one from the Materials Project"}, "ground_state": {"method": "r²SCAN+U", "program": "our DFT code", "energy_above_hull_meV_per_atom": 7, "magnetic_order_without_4f_moments": "none"}, "notes_on_the_results": {"notes": ["The optical frequencies at Γ are without the shift of the longitudinal modes, which takes none above the highest.", "The zone's boundary is listed only where a wave doubles the cell. The softest mode there has 76% of its kinetic energy on Nd and 14% on O, and moves the atoms mostly along a. Nd moves furthest.", "The remaining notes are on the crystal's structure and ground state.", "The crystal lies 7 meV per atom above another structure of this formula, one built by analogy with a form of LaCoO₃, in space group R-3c."]}, "run_times": {"this_property": ["Our DFT code, r²SCAN+U single point (20 atoms, 128 k-points): 24 s on 4 vCPUs (AMD EPYC).", "Our DFT code, r²SCAN+U single point, 80 runs: from 15 s (20 atoms, 128 k-points) to 51 s (40 atoms, 64 k-points) on 16 vCPUs (AMD EPYC), summing to 49 min.", "Our DFT code, r²SCAN+U DFPT permittivity and Born charges with their ground state (20 atoms, 72 k-points, 288-point k-mesh for the field's response in a reduced basis): 3.5 min on 16 vCPUs (AMD EPYC).", "phonopy, phonon spectrum and thermal properties from given force constants (20 atoms): 3 s on 4 vCPUs (AMD EPYC).", "phonopy, phonon density of states from given force constants (20 atoms): 2 s on 4 vCPUs (AMD EPYC).", "phonopy, phonon dispersion from given force constants (20 atoms): 1 s on 4 vCPUs (AMD EPYC).", "Together these used 14 vCPU-hours."]}}